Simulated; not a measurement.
{"formula": "CaIn4Bi2", "space_group": "P2_1/c", "property": "Bader charges", "method": {"name": "r²SCAN+rVV10, with Bader's analysis of the density", "program": "our DFT code", "known_error": "In our tests on over 100 crystals, our DFT code's and VASP's mean charges of an element differed by 0.01 e in the median, and by about 0.3 e at most, in perchlorates, where our DFT code's match a calculation with all the electrons."}, "notes": ["Sites are numbered by element in the order of the structure's list, and are given only where an element's atoms differ by 0.05 e or more.", "A Bader charge is not an oxidation state: in a salt it's usually smaller, and in an alloy it also counts how the atoms share the space.", "Our own script averages the atoms' charges, and gives any maximum of the density on a bond between two like atoms of a non-metal or metalloid to those atoms.", "Electrons between the atoms, as in an electride, count as an atom's unless the density has a maximum there.", "The values leave out spin–orbit coupling."], "caution": "The crystal's structure or ground state is in some doubt; see the notes after the results.", "values": {"mean_charges_e": {"Ca": 1.36, "In": -0.06, "Bi": -0.57}, "charges_of_unlike_sites_e": {"In1": -0.19, "In2": 0.07}, "mean_basin_volumes_Å3": {"Ca": 15.9, "In": 29.3, "Bi": 37.2}}, "structure": {"cell": {"a": 6.653, "b": 11.43, "c": 7.043, "beta": 129.16}, "sites": [["Ca", "2a", 0, 0, 0], ["In", "4e", 0.0479, 0.226, 0.3643], ["In", "4e", 0.4931, 0.677, 0.5538], ["Bi", "4e", 0.3302, 0.523, 0.0778]], "relaxed_in": "r²SCAN+rVV10", "starting_structure": "a calculated one from the Alexandria database"}, "ground_state": {"method": "r²SCAN+rVV10", "program": "our DFT code", "energy_above_hull_meV_per_atom": 114, "magnetic_order": "none"}, "notes_on_the_results": {"notes": ["The remaining notes are on the crystal's structure and ground state.", "The crystal's relaxation moved far from the starting structure."]}, "run_times": {"this_property": ["Our DFT code, r²SCAN+rVV10 single point with Bader charges (14 atoms, 240 k-points): 29 s on 16 vCPUs (Intel Xeon)."]}}